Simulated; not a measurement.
{"formula": "FePt3", "space_group": "Pm-3m", "property": "relaxed structure and ground state", "method": {"name": "PBE0", "program": "dft", "in_general": "The crystal is relaxed with density functional theory in a plane-wave PAW code, using PBE0, a hybrid functional with a quarter of exact exchange, with spin. DFT starts from a learned potential's guess (PET-MAD or PET-OMat) where that lies near the starting structure, and from the starting structure too where the guess goes far. A few collinear magnetic orders are tried wherever a moment survives, and the relaxation keeps the starting symmetry unless such an order lowers it. All this is at 0 K, for perfectly ordered crystals, without zero-point energy, spin–orbit coupling, a Hubbard U or long-range dispersion forces. Here r²SCAN relaxes each crystal first and searches its magnetic orders. PBE0 then relaxes it again on a coarser k-mesh, and its energy is corrected to the usual mesh by the change that r²SCAN shows between the two. In HSE06, where we tested it, that leaves an error of about 2 meV per atom in an insulator, and up to 20 in a metal. Where both functionals give a crystal no moments and a gap of over 0.15 eV, and r²SCAN shows that the coarser mesh displaces its structure, that is corrected in the same way.", "caveats": ["In a magnetic alloy or element, PBE0 has several states of the d orbitals, and one of lower symmetry may lie below this one. In our tests in HSE06 one did in four of eight such metals, by 0.04 to 0.21 eV per atom."]}, "notes": ["PBE0 began from r²SCAN's result, and ran on a coarser k-mesh. Its energy is corrected to the usual mesh by the change that r²SCAN shows between the two, which in a metal leaves it uncertain by 5 to 20 meV per atom."], "structure": {"cell": {"a": 3.893}, "sites": [["Fe", "1a", 0, 0, 0], ["Pt", "3c", 0, 0.5, 0.5]], "relaxed_in": "PBE0", "starting_structure": "a measured one from the Crystallography Open Database", "before_relaxation": {"space_group": "Pm-3m", "cell": {"a": 3.864}, "sites": [["Fe", "1a", 0, 0, 0], ["Pt", "3c", 0, 0.5, 0.5]]}}, "values": {"volume_Å3_per_atom": 14.75, "density_g_per_cm3": 18.04, "formation_energy_eV_per_atom": -0.457, "band_gap_eV": 0.0, "magnetic_order": "ferromagnetic", "net_spin_moment_μB_per_formula_unit": 5.43, "largest_atomic_spin_moment_μB": 3.87}, "measured": ["Measured at an unlisted temperature: a = 3.864 Å (The Canadian Mineralogist 13, 117, 1975; COD 9013737). The relaxed volume is 2.3% larger."], "notes_on_the_results": {"notes": ["Relaxed FePt₃: space group Pm-3m, 4 atoms in the primitive cell, 14.75 Å³ per atom, 18.04 g/cm³", "Neighbours: Fe has 12 Pt at 2.75 Å [cuboctahedron]. Pt has 4 Fe at 2.75 Å and 8 Pt at 2.75 Å [cuboctahedron]. The shortest Fe–Fe distance is 3.89 Å.", "Formation energy: −0.457 eV per atom, from ferromagnetic bcc Fe (space group Im-3m) and fcc Pt (space group Fm-3m, ferromagnetic in the lowest state that our search found in PBE0, unlike the real metal).", "Magnetism: ferromagnetic, with a net moment of 5.43 μB per formula unit (μ₀M = 1.072 T). The moments within atomic spheres, whose radii are about 0.4 of each atom's shortest bond and so grow with it, are Fe 3.87, Pt 0.59 μB. r²SCAN puts a state with other moments lower, but this is the lowest that PBE0 reached. In r²SCAN itself, the best order with opposed spins lies 36 meV per Fe below parallel spins.", "A second start, with a U on the open shells, didn't converge in at least one of the states that were compared. So a lower state may have been missed, which can lie 0.2 eV per atom below this one. In a magnetic alloy or element, PBE0 has several states of the d orbitals, and one of lower symmetry may lie below this one. In our tests in HSE06 one did in four of eight such metals, by 0.04 to 0.21 eV per atom.", "r²SCAN had relaxed the crystal to 14.65 Å³ per atom.", "Band gap (PBE0): none, so it is a metal."]}, "run_times": {"this_calculation": ["r²SCAN single point, 14 runs: from 4 s (4 atoms, 432 k-points, spin-polarised) to 14 s (8 atoms, 810 k-points, spin-polarised) on 4 vCPUs, summing to 2.0 min.", "r²SCAN single point, 3 runs (spin-polarised): from 13 s (16 atoms, 256 k-points, light settings) to 81 s (16 atoms, 864 k-points) on 16 vCPUs, summing to 2.0 min.", "r²SCAN relaxation (4 atoms, 686 k-points, spin-polarised, 5 steps): 7 s on 4 vCPUs (AMD EPYC).", "r²SCAN relaxation, 3 runs (spin-polarised, 5 steps): from 15 s (4 atoms, 3,456 k-points) to 44 s (8 atoms, 300 k-points) on 16 vCPUs, summing to 90 s.", "r²SCAN single point (4 atoms, 9×9×9 k-mesh, spin-polarised, light settings): 6 s on 4 vCPUs (AMD EPYC).", "PBE0 single point, 3 runs (spin-polarised): from 85 s (4 atoms, 432 k-points) to 5.6 min (8 atoms, 216 k-points) on 16 vCPUs, summing to 8.7 min.", "PBE0 single point, with its SCF unconverged, 2 runs (8 atoms, 216 k-points, spin-polarised): 56 s to 5.5 min each on 16 vCPUs.", "PBE0 relaxation, 2 runs (spin-polarised): 6.1 min (8 atoms, 216 k-points, 3 steps) and 8.6 min (4 atoms, 432 k-points, 4 steps) on 16 vCPUs.", "Together these used 9.1 vCPU-hours."]}}